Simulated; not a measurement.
{"formula": "BP", "space_group": "P6_3mc", "property": "self-trapping of a carrier as a small polaron", "of": {"carrier": "hole"}, "method": {"name": "r²SCAN supercell at one k-point, searched from several distortions in PBEsol, with the carrier's self-interaction avoided by taking its energy from an orbital of the distorted, neutral cell and its forces from a run with a twentieth of it", "program": "VASP 6.6.1, with our DFT code for the permittivities", "known_error": "In 34 cases in oxides and halides, of which only three were free holes, it agreed with measurement on whether a carrier traps itself."}, "notes": ["The supercell has 72 atoms, and its images lie 9.6 Å apart. In that cell, at one mean-value k-point, away from Γ, VASP relaxed three starting distortions with PBEsol, in which none bound the hole, and then the likeliest of them with r²SCAN. In r²SCAN, at that k-point, the undistorted cell's highest filled orbital is 54% on B and 46% on P, counting only what lies within spheres about the atoms.", "A starting distortion around a single atom was calculated for B and P.", "The remaining notes are on the crystal's structure and ground state.", "A real form can lie above another if it is made at high pressure or temperature. DFT can also misrank two forms, as r²SCAN puts rutile above anatase, and hcp Co above bcc.", "The gap in r²SCAN is typically 20 to 30% too narrow, by our tests."], "structure": {"cell": {"a": 3.191, "c": 5.295}, "sites": [["B", "2b", "1/3", "2/3", 0], ["P", "2b", "1/3", "2/3", 0.3742]], "relaxed_in": "r²SCAN", "starting_structure": "a calculated one from the Materials Project"}, "values": {"trapping_energy_eV": 0.0}, "ground_state": {"method": "r²SCAN", "program": "our DFT code", "energy_above_hull_meV_per_atom": 14, "magnetic_order": "none"}, "notes_on_the_results": {"notes": ["No self-trapped hole was found. From the likeliest starting structure it spread too far to count as localised in both functionals, even when the forces that it exerts on the atoms were artificially increased. So the trapping energy is given as 0. A large polaron, wider than the cell, isn't ruled out.", "The remaining notes are on the crystal's structure and ground state.", "The crystal lies 14 meV per atom above another structure of this formula, a measured one (COD 9008835) in space group F-43m."]}, "run_times": {"this_property": ["Our DFT code, r²SCAN single point (4 atoms, 245 k-points): 3 s on 4 vCPUs (Intel Xeon 6975P-C).", "Our DFT code, r²SCAN DFPT Γ-point phonons, permittivity and Born charges with their ground state (4 atoms, 405 k-points, further k-points of its own for the field's response): 23 s on 4 vCPUs (Intel Xeon)."]}}